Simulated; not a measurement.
{"formula": "ZnO", "space_group": "I4cm", "property": "refractive index and optical absorption", "method": {"name": "r²SCAN by independent particles, moved to HSE06's gap, without excitons, local fields, phonons or spin–orbit coupling", "program": "dft", "known_error": "In our tests on 54 crystals with direct gaps over 1.2 eV, it missed the refractive index measured below the gap by 3% on average, while Abbe numbers were about a quarter too high, and absorption near the edge was often only half the measured."}, "notes": ["The onsets share the error of HSE06's gap. In our tests on 31 oxides and halides of Zn, Cd, Ga, In, Ge, Sn or Sb, HSE06's gap was nearly always narrower than the measured one, by 0.55 eV on average.", "The remaining notes are on the crystal's structure and ground state.", "The gap of an oxide of Zn, Cd, In or tetravalent Sn in r²SCAN is often half the real one."], "caution": "The crystal's structure or ground state is in some doubt; see the notes after the results.", "structure": {"cell": {"a": 6.388, "c": 5.189}, "sites": [["Zn", "8c", 0.1506, 0.6506, 0], ["O", "8c", 0.1503, 0.6503, 0.3803]], "relaxed_in": "r²SCAN", "starting_structure": "a calculated one from the Alexandria database"}, "values": {"refractive_index_at_long_wavelengths": 1.87, "electronic_permittivity": 3.49, "refractive_index_at_589_nm": 1.95, "refractive_index_at_589_nm_by_polarisation": {"across c": 1.94, "along c": 1.98}, "birefringence_at_long_wavelengths": 0.017, "birefringence_at_589_nm": 0.032, "abbe_number": null, "onset_of_direct_absorption_at_1_per_μm_eV": 2.7, "onset_above_band_gap_eV": 0.04, "onset_of_direct_absorption_at_10_per_μm_eV": 3.33, "direct_absorption_at_589_nm_per_μm": 0, "efficiency_of_an_ideal_solar_cell_0.5_μm_thick_by_direct_absorption_percent": 8.8}, "measured": ["Measured on ZnO (wurtzite, P63mc): electronic permittivity 3.75.", "Measured on ZnO (P63mc): electronic permittivity 3.7 (optical frequencies).", "Measured on ZnO (wurtzite, P63mc): electronic permittivity 3.7 (298 K).", "Measured on ZnO (P63mc): refractive index 2 (visible).", "Measured on ZnO (zincite, P63mc): refractive index 2.013 (at 589 nm, in the basal plane).", "Measured on ZnO (zincite, P63mc): refractive index 2 (at 656.3 nm, along c).", "Measured on ZnO (P63mc): refractive index 2.029 (at 589 nm).", "Measured on ZnO (zincite, P63mc): refractive index 1.99 (at 670 nm, in the basal plane).", "Measured on ZnO (wurtzite, P63mc): refractive index 2.01 (single crystal, at 600 nm, along c).", "Measured on ZnO (zincite, P63mc): refractive index 2.004 (at 589 nm, in the basal plane).", "Measured on ZnO (hexagonal, P63mc): refractive index 2.006 (single crystal, at 633 nm, along c).", "Measured on ZnO (hexagonal, P63mc): size of the birefringence 0.016 (at 589 nm).", "Measured on ZnO (zincite, P63mc): size of the birefringence 0.016 (at 589 nm, uniaxial positive)."], "ground_state": {"method": "r²SCAN", "program": "dft", "energy_above_hull_meV_per_atom": 94, "magnetic_order": "none"}, "notes_on_the_results": {"notes": ["Every transition is moved up by 1.29 eV, which makes the least direct gap 2.66 eV, as in HSE06. That is also its band gap.", "The transition across r²SCAN's least direct gap, at Γ, is allowed: its Kane energy 2|p|²/m is 1.56 eV, as a mean over polarisations (0.00 across c and 4.7 along c). Another strong transition lies only 0.09 eV higher, and isn't counted.", "Some polarisation reaches 1 per μm at 2.66 eV, and at 2.76 eV all of them do, a spread of 0.09 eV. By axis, it is first reached at 2.76 eV across c and 2.66 eV along c.", "The mean index rises by 0.1146 from 656 to 486 nm, for an Abbe number of 8.3, which doesn't count, since the crystal absorbs at or near those wavelengths.", "Sunlight (AM1.5G) offers 4.4 mA/cm² above the band gap of 2.66 eV, of which a film 500 nm thick on a mirror, with no reflection at its front, absorbs 4.0. With only the radiative loss of a perfect absorber with that gap, a film's efficiency would be 8.8%.", "The remaining notes are on the crystal's structure and ground state.", "The crystal lies 94 meV per atom above another structure of this formula, a measured one (COD 2300450) in space group P6_3mc."]}, "run_times": {"this_property": ["HSE06 single point (8 atoms, 6×6×6 k-mesh): 9 s on 16 vCPUs (Intel Xeon).", "r²SCAN single point with independent-particle optics (8 atoms, 192 k-points, 48-point k-mesh for the optics, 60 bands, k·p interpolation between the k-points): 18 s on 4 vCPUs (Intel Xeon).", "r²SCAN single point with independent-particle optics (8 atoms, 192 k-points, 1 k-point for the optics, 11 empty bands): 9 s on 4 vCPUs (Intel Xeon).", "Together these used 4.2 vCPU-minutes."]}}